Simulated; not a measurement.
{"formula": "Na4(O2)F5", "space_group": "C2/m", "property": "magnetic ground state among collinear orders", "method": {"name": "r²SCAN", "program": "dft", "known_error": "On insulators without a U in our tests, it told rightly whether a magnet has a net moment or is an antiferromagnet in 124 of 135, missed measured ordered moments by 0.4 μB on average, and gave an order to 9 of 22 that really have none. Its competing phases and elements may have used any of our builds. Put on one zero, their energies agreed within 0.13 meV per atom in nine of ten, but about one magnetic run in fifty ended in another state."}, "notes": ["The moments are spins alone, and a site's is that within a sphere whose radius is about 0.4 of its atom's shortest bond.", "A label such as F3 counts that element's sites, in the structure's order."], "caution": "Some of these results are doubtful; see the notes after them.", "structure": {"cell": {"a": 11.514, "b": 3.336, "c": 8.167, "beta": 120.82}, "sites": [["Na", "4i", 0.2081, 0, 0.2976], ["Na", "4i", 0.4117, 0, 0.1062], ["O", "4i", 0.0088, 0, 0.5762], ["F", "2a", 0, 0, 0], ["F", "4i", 0.2113, 0, 0.8221], ["F", "4i", 0.377, 0, 0.6152]], "relaxed_in": "r²SCAN", "starting_structure": "a calculated one from the Alexandria database"}, "values": {"magnetic_order": "ferromagnetic", "kind_of_order_is_decided_in_this_method": false, "net_moment_μB_per_formula_unit": 1.0, "magnetisation_T": 0.087, "site_moments_μB": {"O": 0.28, "F3": 0.03}}, "ground_state": {"method": "r²SCAN", "program": "dft", "energy_above_hull_meV_per_atom": 53}, "notes_on_the_results": {"notes": ["The magnetic order is undecided, since the lowest states are too close to rank with confidence. One of them has opposed spins and no net moment, and the values are for another.", "This is the lowest state found from seven collinear starts. With the full k-points, and relaxed only where that promised a gain, the best other state, in which the share of O–O pairs that are opposed is none at 3.34 Å, all at 5.68 Å, half at 6.50 Å and all at 7.03 Å, lies within 0.1 meV per O of it. The gap depends on the order: in r²SCAN and on the same k-points, another state, with opposed spins and no net moment, has a gap that is 0.06 eV wider.", "Where a spin is spread over several atoms, as here, the gap in r²SCAN was typically about half of HSE06's in our tests."]}}